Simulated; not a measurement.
{"formula": "LaNiIrGa2", "space_group": "I-4m2", "property": "relaxed structure and formation energy", "method": {"name": "r²SCAN", "program": "dft", "known_error": "On alloys and other crystals with few anions or none in our tests, it missed measured formation enthalpies by 0.05 eV per atom and volumes by 1.5% on average. Its competing phases and elements may have used any of our builds. Put on one zero, their energies agreed within 0.13 meV per atom in nine of ten, but about one magnetic run in fifty ended in another state."}, "notes": ["A learned potential took the relaxation's first steps, and DFT finished it. No distortion of lower symmetry was looked for, except any that an order of spins or orbitals brings, so the crystal may be unstable against one.", "The values with spin–orbit coupling rest on a further run, with no atom moved. All the others leave it out.", "The hull is built from a list of measured and predicted phases of these elements, in the same method. Most of those were relaxed by a learned potential and then loosely by DFT, which in a few left the potential's cell as it was.", "In our tests the cohesive energies of 22 transition metals missed by 0.4 eV per atom on average, and a compound carries its elements' errors in proportion.", "The states at the Fermi level are averaged over about 0.1 eV.", "The formation energy is relative to double hcp La, ferromagnetic fcc Ni, fcc Ir and α-Ga."], "values": {"formation_energy_eV_per_atom": -0.671, "energy_above_hull_meV_per_atom": 34, "cohesive_energy_eV_per_atom": 4.95, "band_gap_eV": 0.0, "states_at_fermi_level_per_eV_per_atom": 0.67, "unenhanced_sommerfeld_coefficient_mJ_per_K2_per_mol_of_atoms": 1.58, "density_g_per_cm3": 9.64, "volume_Å3_per_atom": 18.24, "magnetic_order": "none", "formation_energy_with_spin_orbit_eV_per_atom": -0.669, "band_gap_with_spin_orbit_eV": 0.0, "states_at_fermi_level_with_spin_orbit_per_eV_per_atom": 0.64, "dimensions_of_bonding": 3, "is_polar": false, "nearest_neighbours_Å": {"Ir–Ga": 2.44, "Ni–Ga": 2.44, "La–Ga": 3.24}, "neighbours": {"La": "8 Ga at 3.24 Å, 4 Ni at 3.36 Å and 4 Ir at 3.36 Å", "Ni": "4 Ga at 2.44 Å, 4 Ir at 2.94 Å and 4 La at 3.36 Å [distorted cuboctahedron]", "Ir": "4 Ga at 2.44 Å, 4 Ni at 2.94 Å and 4 La at 3.36 Å [distorted cuboctahedron]", "Ga": "2 Ni at 2.44 Å, 2 Ir at 2.44 Å, 1 Ga at 2.71 Å and 4 La at 3.24 Å"}, "lowest_mixture_of_other_formulas": [{"formula": "La2Ir3Ga5", "space_group": "Ibam", "share_of_atoms": 0.571, "formation_energy_eV_per_atom": -0.831, "structure_is_from": "Alexandria"}, {"formula": "LaNi4Ga", "space_group": "Cmmm", "share_of_atoms": 0.257, "formation_energy_eV_per_atom": -0.408, "structure_is_by_analogy": true}, {"formula": "LaIrGa", "space_group": "Pnma", "share_of_atoms": 0.086, "formation_energy_eV_per_atom": -0.853, "structure_is_by_analogy": true}, {"formula": "LaNi2Ga3", "space_group": "Cmcm", "share_of_atoms": 0.086, "formation_energy_eV_per_atom": -0.612, "structure_is_by_analogy": true}], "energy_above_that_mixture_meV_per_atom": 34}, "structure": {"cell": {"a": 4.163, "c": 10.528}, "sites": [["La", "2a", 0, 0, 0], ["Ni", "2c", 0, 0.5, 0.25], ["Ir", "2d", 0, 0.5, 0.75], ["Ga", "4e", 0, 0, 0.3711]], "relaxed_in": "r²SCAN", "before_relaxation": {"source": "a calculated one from the Alexandria database", "space_group": "I-4m2", "cell": {"a": 4.195, "c": 10.557}, "sites": [["La", "2a", 0, 0, 0], ["Ni", "2c", 0, 0.5, 0.25], ["Ir", "2d", 0, 0.5, 0.75], ["Ga", "4e", 0, 0, 0.3726]]}}, "notes_on_the_results": {"notes": ["Another structure of this formula, one built by analogy with a form of LaNiRhGa₂, in space group P4/nmm, lies 33 meV per atom below the crystal. That structure has a formation energy of −0.704 eV per atom and 18.0 Å³ per atom, and is listed with 10 atoms in its primitive cell. On its own mesh of k-points, that structure's gap is zero in r²SCAN.", "No lower state came from starting with parallel or opposed spins."]}, "run_times": {"relaxation_and_ground_state": ["The learned potential PET-OMat, first guess at the structure, which DFT may not use (5 atoms): 6 s on 4 vCPUs (Intel Xeon).", "r²SCAN single point, 10 runs: from 8 s (5 atoms, 392 k-points, light settings) to 47 s (10 atoms, 200 k-points, spin-polarised, light settings) on 4 vCPUs (Intel Xeon), summing to 3.1 min.", "r²SCAN single point (10 atoms, 288 k-points, spin-polarised, light settings): 22 s on 16 vCPUs (Intel Xeon).", "r²SCAN relaxation (5 atoms, 400 k-points, 5 steps): 18 s on 4 vCPUs (Intel Xeon).", "r²SCAN single point with band energies (5 atoms, 512 k-points, bands at 210 k-points): 25 s on 4 vCPUs (Intel Xeon).", "r²SCAN single point with density of states (5 atoms, 243 k-points, 1,944-point k-mesh for the density of states): 16 s on 4 vCPUs (Intel Xeon).", "r²SCAN+SOC single point with density of states (5 atoms, 243 k-points, 1,944-point k-mesh for the density of states): 18 s on 16 vCPUs (Intel Xeon).", "Together these used 27 vCPU-minutes."]}}